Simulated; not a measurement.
{"formula": "SrAg2SnSe3S", "space_group": "P1", "property": "surface energy and band edges", "of": {"face": "(-1 1 1)", "terminations": ["AgSeS, with SrSn at 1.40 Å beneath it as cut", "Ag, with 2 Se at 0.14 Å beneath it as cut"]}, "method": {"name": "r²SCAN+rVV10 on a slab", "program": "dft"}, "notes": ["The cut breaks 5.8 Ag–Se (2.83 to 2.93 Å), 5.8 Sr–Se (3.25 to 3.29 Å), 1.9 Ag–S (2.74 Å) and 1.9 Sr–S (3.25 Å) bonds per nm², for the two new faces together.", "The slab's two sides differ, so its energy and stress are their means, and any pair of numbers is in the order of the terminations.", "The slab is bare and stoichiometric. A learned potential (PET-OMat) chose its cut.", "The values leave out spin–orbit coupling.", "The remaining notes are on the crystal's structure and ground state.", "r²SCAN+rVV10 puts Cu's and Ag's filled d levels too high, so such a compound's gap is typically 0.6 to 1.1 eV too narrow, and can close."], "caution": "Some of these results are doubtful; see the notes after them.", "structure": {"cell": {"a": 6.435, "b": 6.463, "c": 6.484, "alpha": 104.26, "beta": 111.33, "gamma": 113.18}, "sites": [["Ag", "1a", 0, 0, 0], ["Ag", "1a", 0.0037, 0.6145, 0.647], ["Sr", "1a", 0.5048, 0.8215, 0.3325], ["Sn", "1a", 0.4916, 0.3194, 0.8288], ["Se", "1a", 0.4995, 0.9376, 0.854], ["Se", "1a", 0.5004, 0.3449, 0.4483], ["Se", "1a", 0.9067, 0.7069, 0.2103], ["S", "1a", 0.1046, 0.2967, 0.8168]], "relaxed_in": "r²SCAN+rVV10", "starting_structure": "a calculated one from the Open Quantum Materials Database", "slab": {"atoms": 40, "thickness_A": 19.9, "surface_cell": {"a": 7.1, "b": 7.29, "gamma": 90.5}}}, "values": {"mean_surface_energy_J_per_m2": null, "ionisation_energy_eV": null, "electron_affinity_eV": null}, "ground_state": {"method": "r²SCAN+rVV10", "program": "dft", "energy_above_hull_meV_per_atom": 19, "magnetic_order": "none"}, "notes_on_the_results": {"notes": ["As cut, the slab has an electric field inside, from a polar cut or from charge that passes between its sides, and it wasn't relaxed. Another termination of this face needn't have one. Such a field tilts a slab's levels, and makes its energy depend on its thickness. So its figures are unreliable, and none is given as a value."], "on_the_method": {"known_error": "None applies, since it gives no value."}}, "run_times": {"this_property": ["The learned potential PET-OMat, first guess at the structure, which DFT may not use (8 atoms): 8 s on 4 vCPUs (Intel Xeon).", "The learned potential PET-OMat, screening and relaxations of candidate slabs, 4 runs (at most 128 atoms): from 73 s (1 face) to 3.2 min (13 faces) on 16 vCPUs, summing to 7.8 min.", "r²SCAN+rVV10 single point, 13 runs: from 6 s (8 atoms, 160 k-points) to 1.9 min (64 atoms, 12 k-points, cell with vacuum) on 16 vCPUs, summing to 12 min.", "r²SCAN+rVV10 relaxation in a fixed cell, 4 runs (12 k-points, cell with vacuum): from 30 s (24 atoms, 6 steps) to 6.5 min (64 atoms, 8 steps) on 16 vCPUs, summing to 11 min.", "r²SCAN+rVV10 single point with band energies, 2 runs (cell with vacuum): 2.6 min (40 atoms, 16 k-points, bands at 20 k-points) and 5.6 min (64 atoms, 12 k-points, bands at 17 k-points) on 16 vCPUs (Intel Xeon).", "r²SCAN+rVV10 single point with band energies (8 atoms, 100 k-points, bands at 1 k-point): 31 s on 4 vCPUs (Intel Xeon).", "HSE06 single point with band energies (8 atoms, 100 k-points, bands at 2 k-points): 70 s on 16 vCPUs (AMD EPYC).", "HSE06 single point (8 atoms, 100 k-points): 3.3 min on 16 vCPUs (AMD EPYC).", "HSE06 single point (24 atoms, 9 k-points, cell with vacuum): 2.5 min on 16 vCPUs (Intel Xeon).", "Together these used 12 vCPU-hours.", "These runs were for 4 cuts of its faces together."]}}